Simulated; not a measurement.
{"formula": "FeP3", "space_group": "P-1", "property": "electric field gradients and quadrupole couplings", "method": {"name": "r²SCAN", "program": "dft", "known_error": "In our tests on 74 crystals, 83 quadrupole couplings of various elements lay typically 10% from the measured ones, and within 25% four times in five, though small ones can be far off."}, "notes": ["The gradients are for atoms at rest. Vzz is the tensor's principal value of largest size. A site's number counts its element's sites in the structure's order.", "The remaining notes are on the crystal's structure and ground state.", "r²SCAN puts the magnetic metals Cr, Fe and Co too low in energy beside many of their compounds, so one that has been made can seem unstable, most of all where that element is among its competing phases."], "caution": "Some of these results are doubtful; see the notes after them.", "structure": {"cell": {"a": 5.659, "b": 5.735, "c": 7.854, "alpha": 111.43, "beta": 97.2, "gamma": 106.74}, "sites": [["Fe", "2i", 0.2236, 0.0878, 0.4576], ["Fe", "2i", 0.2737, 0.803, 0.8716], ["P", "2i", 0.1482, 0.3711, 0.1554], ["P", "2i", 0.1708, 0.0615, 0.7262], ["P", "2i", 0.1893, 0.5059, 0.5648], ["P", "2i", 0.3027, 0.4795, 0.9427], ["P", "2i", 0.3312, 0.0897, 0.1783], ["P", "2i", 0.3539, 0.7395, 0.4163]], "relaxed_in": "r²SCAN", "starting_structure": "a guess, made by putting other elements into another crystal's structure, and relaxing or resizing it with learned potentials"}, "values": {"sites": {"Fe1": {"Vzz_1e21_V_per_m2": -4.84, "asymmetry": 0.46, "Vzz_axis": "towards a neighbouring P"}, "Fe2": {"Vzz_1e21_V_per_m2": 5.43, "asymmetry": 0.96, "Vzz_axis": "at 78° to its shortest bond (to P)"}, "P1": {"Vzz_1e21_V_per_m2": -3.99, "asymmetry": 0.62}, "P2": {"Vzz_1e21_V_per_m2": -7.89, "asymmetry": 0.44}, "P3": {"Vzz_1e21_V_per_m2": -5.19, "asymmetry": 0.33}, "P4": {"Vzz_1e21_V_per_m2": -6.08, "asymmetry": 0.5}, "P5": {"Vzz_1e21_V_per_m2": -7.21, "asymmetry": 0.24}, "P6": {"Vzz_1e21_V_per_m2": -6.87, "asymmetry": 0.65}}}, "ground_state": {"method": "r²SCAN", "program": "dft", "energy_above_hull_meV_per_atom": 28, "magnetic_order": "none"}, "notes_on_the_results": {"notes": ["By Löwdin's projections, Fe1's d orbitals hold 7.08 electrons, and dxy + dx²−y² − (dxz + dyz)/2 − dz² is −0.20, with z along the axis of Vzz; Fe2's d orbitals hold 7.10 electrons, and dxy + dx²−y² − (dxz + dyz)/2 − dz² is +0.13, with z along the axis of Vzz. These counts move charge from anions to cations, so they compare only between sites with like neighbours, and to about 0.03 electron. A positive imbalance makes Vzz more positive, but uneven p orbitals, which aren't counted, often outweigh it.", "Where the asymmetry is near 1, Vzz's sign and axis say little.", "The remaining notes are on the crystal's structure and ground state.", "At its size, the gap in r²SCAN is typically 20 to 40% too narrow, by our tests, and can be under half the real one."]}, "run_times": {"this_property": ["r²SCAN single point with electric field gradients (16 atoms, 196 k-points): 11 s on 16 vCPUs (AMD EPYC).", "r²SCAN single point (16 atoms, 196 k-points): 16 s on 16 vCPUs (AMD EPYC).", "Together these used 7.2 vCPU-minutes."]}}